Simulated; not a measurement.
{"material": "monolayer antimonene on Ta(111)", "family": "contacts to monolayer semiconductors", "design": {"channel": "antimonene", "contact": "Ta", "face": "(111)"}, "system": "monolayer antimonene on Ta(111)", "channel": "antimonene", "contact": "Ta", "contact_structure": "bcc", "contact_face": "(111)", "method": "One unstrained sheet on a slab of the contact, relaxed in r²SCAN+rVV10 by our DFT code, with 0.1 eV of Gaussian smearing, from a structure that the learned potential PET-MAD had chosen and relaxed. The free sheet's HSE06 band edges, with spin–orbit shifts from r²SCAN in VASP, are placed by the electrostatic potential at the sheet's innermost atoms. The values are the cells' weighted mean.", "check_against_measurements": {"summary": "Against published spectra of 18 monolayers on clean conductors (such as those of Bruix et al.), hole barriers were 0.20 eV off (root mean square, and 0.64 at worst), and the change from one channel to another 0.13 eV off, while three monolayer transistors' electron barriers (Xing et al. and Liu et al.) were 0.16 to 0.63 eV under the calculated ones. The change from one contact to another is much less sure: in those spectra it was 0.23 eV off, no better than predicting no change (0.20), and in devices, mostly of thicker flakes that were calculated as one sheet, it was 0.34 eV off against 0.42, a gain that rests on one laboratory's series, with only 5 of 14 large calculated changes measured at half their size or more. One more measured contact gave no result, as its relaxation didn't settle. A later comparison, with one spectrum each of MoSSe, WSSe, PtTe₂, phosphorene, arsenene and PbI₂ (such as that of Sakano et al.), was worse: their hole barriers were 0.38 eV off (0.73 for phosphorene), and a change of channel 0.41 eV, against 0.73 for predicting none. Beyond those, only the dichalcogenides of Mo and W, PtSe₂, InSe and GaSe were compared. The other properties, the metallic compounds and most of the other contacts weren't.", "properties": {"electron barrier": {"bar": "missed, with an error of 0.23 eV in a change of contact in spectra, against 0.20 for predicting no change, though it met the bar in devices and, over all the spectra, for a change of channel", "least_change_taken_as_resolved": "0.45 eV"}, "hole barrier": {"bar": "missed, with an error of 0.23 eV in a change of contact in spectra, against 0.20 for predicting no change, though it met the bar in devices and, over all the spectra, for a change of channel", "least_change_taken_as_resolved": "0.45 eV"}}, "failed": {"a barrier's change between two contacts, against spectra": "an error in a change of 0.23 eV, against a bar of 0.40 and 0.20 for predicting no change, though it beat that against devices"}}, "limits": "This is an ideal, clean and static contact to an undoped sheet, unlike a metal that is evaporated straight onto one. The free sheet's edges are moved rigidly, which leaves out the contact's screening of the gap and the mixing of their states. Barriers read from transistors can be far lower. Only pure Fe, Co and Ni have spin, and no charge density wave is looked for, though a contact's free top layer can relax into one. The sheet can shift one thin slab's work function by up to about 0.3 eV.", "caution": "Some of these results are doubtful; see the notes after them.", "definitions": "The electron barrier is the sheet's conduction edge less the Fermi level, and the hole barrier the Fermi level less its valence edge. The spacing is between the two facing planes of atoms. The work of separation parts the two without letting either relax.", "free_sheet": {"structure": "buckled honeycomb", "lattice_A": [4.071, 4.071], "ionisation_energy_eV": 4.9, "electron_affinity_eV": 3.431}, "values": {"electron_barrier_eV": 1.133, "hole_barrier_eV": 0.336, "work_function_of_slab_underside_eV": 3.935, "vacuum_level_change_on_adding_sheet_eV": 0.668, "rigid_work_of_separation_J_per_m2": 4.906, "spacing_between_outer_planes_A": 1.123}, "cells": [{"contact_thickness": "8 planes", "contact_strains": [0.0084, 0.0084], "area_A2": 57.4, "weight": 0.5, "values": {"electron_barrier_eV": 1.087, "hole_barrier_eV": 0.383, "work_function_of_slab_underside_eV": 3.943, "vacuum_level_change_on_adding_sheet_eV": 0.527, "rigid_work_of_separation_J_per_m2": 4.849, "spacing_between_outer_planes_A": 1.11}, "largest_force_eV_per_A": 0.022, "structure_from_learned_potential": {"cell_A": [[8.141, 0.0, 0.0], [-4.071, 7.051, 0.0], [0.0, 0.0, 23.371]], "symbols": ["Sb", "Sb", "Sb", "Sb", "Sb", "Sb", "Sb", "Sb", "Ta", "Ta", "Ta", "Ta", "Ta", "Ta", "Ta", "Ta", "Ta", "Ta", "Ta", "Ta", "Ta", "Ta", "Ta", "Ta", "Ta", "Ta", "Ta", "Ta", "Ta", "Ta", "Ta", "Ta"], "positions_A": [[2.724, 4.714, 15.536], [4.205, 7.057, 16.355], [1.011, 7.05, 14.14], [2.719, 9.392, 15.538], [5.608, 5.002, 14.14], [8.092, 4.793, 16.346], [5.607, 9.108, 14.137], [8.101, 9.327, 16.371], [-0.16, -0.0, 13.37], [4.156, 2.493, 13.377], [0.082, 4.56, 13.36], [2.716, 4.701, 12.439], [2.715, 0.001, 12.372], [-1.356, 2.35, 12.437], [1.357, 2.35, 11.341], [5.428, 4.7, 11.341], [5.428, 0.0, 11.341], [8.141, 0.0, 10.523], [4.071, 2.35, 10.523], [0.0, 4.7, 10.523], [2.714, 4.7, 9.596], [2.714, 0.0, 9.596], [-1.357, 2.35, 9.596], [1.357, 2.35, 8.452], [-2.714, 4.7, 8.452], [5.428, 0.0, 8.452], [8.141, 0.0, 7.752], [4.071, 2.35, 7.752], [0.0, 4.7, 7.752], [2.714, 4.7, 7.0], [2.714, 0.0, 7.0], [6.784, 2.35, 7.0]]}, "structure_after_dft": {"cell_A": [[8.141, 0.0, 0.0], [-4.071, 7.051, 0.0], [0.0, 0.0, 23.371]], "symbols": ["Sb", "Sb", "Sb", "Sb", "Sb", "Sb", "Sb", "Sb", "Ta", "Ta", "Ta", "Ta", "Ta", "Ta", "Ta", "Ta", "Ta", "Ta", "Ta", "Ta", "Ta", "Ta", "Ta", "Ta", "Ta", "Ta", "Ta", "Ta", "Ta", "Ta", "Ta", "Ta"], "positions_A": [[2.715, 4.703, 15.562], [4.356, 7.048, 16.251], [1.094, 7.05, 14.105], [2.716, 9.396, 15.562], [5.56, 4.926, 14.106], [8.001, 4.94, 16.249], [5.559, 9.174, 14.106], [8.002, 9.161, 16.25], [-0.126, -0.0, 13.362], [4.133, 2.46, 13.358], [0.063, 4.591, 13.359], [2.714, 4.701, 12.484], [2.713, -0.001, 12.382], [-1.356, 2.35, 12.484], [1.357, 2.35, 11.331], [5.428, 4.7, 11.331], [5.428, 0.0, 11.331], [8.141, 0.0, 10.517], [4.071, 2.35, 10.517], [0.0, 4.7, 10.517], [2.714, 4.7, 9.618], [2.714, 0.0, 9.618], [-1.357, 2.35, 9.618], [1.357, 2.35, 8.496], [-2.714, 4.7, 8.496], [5.428, 0.0, 8.496], [8.141, 0.0, 7.742], [4.071, 2.35, 7.742], [0.0, 4.7, 7.742], [2.714, 4.7, 7.025], [2.714, 0.0, 7.025], [6.784, 2.35, 7.025]]}}, {"contact_thickness": "9 planes", "contact_strains": [0.0084, 0.0084], "area_A2": 57.4, "weight": 0.5, "values": {"electron_barrier_eV": 1.179, "hole_barrier_eV": 0.29, "work_function_of_slab_underside_eV": 3.927, "vacuum_level_change_on_adding_sheet_eV": 0.808, "rigid_work_of_separation_J_per_m2": 4.963, "spacing_between_outer_planes_A": 1.137}, "largest_force_eV_per_A": 0.037, "structure_from_learned_potential": {"cell_A": [[8.141, 0.0, 0.0], [-4.071, 7.051, 0.0], [0.0, 0.0, 25.345]], "symbols": ["Sb", "Sb", "Sb", "Sb", "Sb", "Sb", "Sb", "Sb", "Ta", "Ta", "Ta", "Ta", "Ta", "Ta", "Ta", "Ta", "Ta", "Ta", "Ta", "Ta", "Ta", "Ta", "Ta", "Ta", "Ta", "Ta", "Ta", "Ta", "Ta", "Ta", "Ta", "Ta", "Ta", "Ta", "Ta"], "positions_A": [[5.712, 0.037, 15.171], [7.932, 0.085, 17.254], [5.317, 4.448, 15.172], [8.196, 4.484, 17.252], [10.865, 0.0, 16.298], [12.39, 2.509, 17.253], [9.34, 2.582, 15.172], [10.866, 4.712, 18.345], [0.169, -0.014, 14.321], [3.974, 2.218, 14.32], [-0.064, 4.854, 14.32], [2.715, 4.704, 13.415], [2.716, 0.001, 13.295], [-1.356, 2.353, 13.41], [1.357, 2.35, 12.346], [5.428, 4.7, 12.346], [5.428, 0.0, 12.346], [8.141, 0.0, 11.493], [4.071, 2.35, 11.493], [0.0, 4.7, 11.493], [2.714, 4.7, 10.507], [2.714, 0.0, 10.507], [-1.357, 2.35, 10.507], [1.357, 2.35, 9.576], [-2.714, 4.7, 9.576], [5.428, 0.0, 9.576], [8.141, 0.0, 8.482], [4.071, 2.35, 8.482], [0.0, 4.7, 8.482], [2.714, 4.7, 7.749], [2.714, 0.0, 7.749], [6.784, 2.35, 7.749], [1.357, 2.35, 7.0], [-2.714, 4.7, 7.0], [5.428, 0.0, 7.0]]}, "structure_after_dft": {"cell_A": [[8.141, 0.0, 0.0], [-4.071, 7.051, 0.0], [0.0, 0.0, 25.345]], "symbols": ["Sb", "Sb", "Sb", "Sb", "Sb", "Sb", "Sb", "Sb", "Ta", "Ta", "Ta", "Ta", "Ta", "Ta", "Ta", "Ta", "Ta", "Ta", "Ta", "Ta", "Ta", "Ta", "Ta", "Ta", "Ta", "Ta", "Ta", "Ta", "Ta", "Ta", "Ta", "Ta", "Ta", "Ta", "Ta"], "positions_A": [[5.683, 0.048, 15.128], [7.935, 0.061, 17.21], [5.342, 4.456, 15.129], [8.195, 4.494, 17.211], [10.856, 0.001, 16.277], [12.368, 2.507, 17.209], [9.329, 2.547, 15.128], [10.855, 4.704, 18.361], [0.158, -0.013, 14.279], [3.98, 2.22, 14.278], [-0.067, 4.844, 14.279], [2.714, 4.7, 13.414], [2.714, -0.0, 13.307], [-1.357, 2.35, 13.376], [1.357, 2.35, 12.336], [5.428, 4.7, 12.336], [5.428, 0.0, 12.336], [8.141, 0.0, 11.437], [4.071, 2.35, 11.437], [0.0, 4.7, 11.437], [2.714, 4.7, 10.528], [2.714, 0.0, 10.528], [-1.357, 2.35, 10.528], [1.357, 2.35, 9.609], [-2.714, 4.7, 9.609], [5.428, 0.0, 9.609], [8.141, 0.0, 8.534], [4.071, 2.35, 8.534], [0.0, 4.7, 8.534], [2.714, 4.7, 7.774], [2.714, 0.0, 7.774], [6.784, 2.35, 7.774], [1.357, 2.35, 7.043], [-2.714, 4.7, 7.043], [5.428, 0.0, 7.043]]}}], "notes_on_the_results": {"notes": ["in the first cell, the atoms of the sheet's lowest plane lie from 0.75 to 2.20 Å over the contact's top plane, and the barriers are means over places that differ by up to 0.36 eV", "in the second cell, the atoms of the sheet's lowest plane lie from 0.85 to 2.00 Å over the contact's top plane, and the barriers are means over places that differ by up to 0.53 eV", "a bond in the sheet has changed by over 10%, so the barriers only say where the free sheet's edges would lie"]}, "run_times": ["starting structure from the learned potential PET-MAD, 2 runs (32 to 35 atoms): 41 to 44 s each on 16 vCPUs (AMD EPYC, Intel Xeon).", "r²SCAN+rVV10 relaxation in our DFT code, 2 runs (32 to 35 atoms): 90 to 179 s each on 16 vCPUs (AMD EPYC, Intel Xeon).", "r²SCAN+rVV10 single point in our DFT code, 2 runs (32 to 35 atoms): 61 to 124 s each on 16 vCPUs (AMD EPYC, Intel Xeon).", "r²SCAN+rVV10 single points on the whole and its two parts in our DFT code, 2 runs (32 to 35 atoms): 57 to 105 s each on 16 vCPUs (AMD EPYC)."]}